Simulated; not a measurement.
{"formula": "YPd7", "space_group": "Fm-3m", "property": "electric field gradients and quadrupole couplings", "method": {"name": "r²SCAN", "program": "our DFT code", "known_error": "In our tests on 74 crystals, 83 quadrupole couplings of various elements lay typically 10% from the measured ones, and within 25% four times in five, though small ones can be far off."}, "notes": ["The gradients are for atoms at rest. Vzz is the tensor's principal value of largest size. A coupling is the size of eQVzz/h, for the isotope's tabulated quadrupole moment Q (Stone, IAEA, INDC(NDS)-0833, 2021). A site's number counts its element's sites in the structure's order."], "caution": "Some of these results are doubtful; see the notes after them.", "structure": {"cell": {"a": 7.994}, "sites": [["Y", "4a", 0, 0, 0], ["Pd", "4b", 0.5, 0.5, 0.5], ["Pd", "24d", 0, 0.25, 0.25]], "relaxed_in": "r²SCAN", "starting_structure": "a calculated one from the Alexandria database"}, "values": {"sites": {"Y": {"Vzz_1e21_V_per_m2": 0.0}, "Pd1": {"Vzz_1e21_V_per_m2": 0.0}, "Pd2": {"Vzz_1e21_V_per_m2": 10.8, "asymmetry": 0.11, "Vzz_axis": "along ⟨110⟩ (towards a neighbouring Y)", "isotope": "105Pd", "quadrupole_coupling_size_MHz": 173, "highest_NQR_line_MHz": 51.8}}}, "ground_state": {"method": "r²SCAN", "program": "our DFT code", "energy_above_hull_meV_per_atom": 0, "magnetic_order": "none"}, "notes_on_the_results": {"notes": ["By Löwdin's projections, Pd2's d orbitals hold 9.36 electrons, and dxy + dx²−y² − (dxz + dyz)/2 − dz² is 0.00, with z along the axis of Vzz. These counts move charge from anions to cations, so they compare only between sites with like neighbours, and to about 0.03 electron. A positive imbalance makes Vzz more positive, but uneven p orbitals, which aren't counted, often outweigh it.", "The gradient at Pd2 is what is left of large parts that cancel. In our repeats of gradients over 0.3 × 10²¹ V/m² that passed our other checks, our DFT code's and VASP's sizes differed by over a quarter at 3 of 36 sites of Pd and 12 of 55 of Pt."]}, "run_times": {"this_property": ["Our DFT code, r²SCAN single point with electric field gradients, 2 runs (8 atoms): 10 s (11×11×11 k-mesh) and 20 s (15×15×15 k-mesh) on 4 vCPUs (AMD EPYC).", "Our DFT code, r²SCAN single point (8 atoms, 9×9×9 k-mesh): 10 s on 4 vCPUs (AMD EPYC).", "Together these used 2.7 vCPU-minutes."]}}